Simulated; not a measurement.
{"formula": "Ba2GaGe", "space_group": "Amm2", "property": "magnetic moments under pressure", "method": {"name": "r²SCAN, from cells of slightly less and more volume with the shape and atoms relaxed, at 0 K", "program": "dft", "known_error": "In our tests of r²SCAN on three strongly magnetic metals, the net moment's fall with pressure was within 12% of the measured one in two of them, but three times too small in YFe₂, and in 29 crystals whose d ln m/d ln V was 1 or more, another meta-GGA found no magnetic order in half, and typically differed by a factor of two in the rest."}, "caution": "The crystal's structure or ground state is in some doubt; see the notes after the results.", "structure": {"cell": {"a": 4.371, "b": 5.004, "c": 12.547}, "sites": [["Ba", "2a", 0, 0, 0], ["Ba", "2b", 0.5, 0, 0.277], ["Ga", "2a", 0, 0, 0.6984], ["Ge", "2b", 0.5, 0, 0.5768]], "relaxed_in": "r²SCAN", "starting_structure": "a calculated one from the Open Quantum Materials Database"}, "values": {"log_moment_slope_with_log_volume": -0.11, "hydrostatic_bulk_modulus_GPa": 27.8}, "ground_state": {"method": "r²SCAN", "program": "dft", "energy_above_hull_meV_per_atom": 33, "magnetic_order": "ferromagnetic", "kind_of_order_is_decided_in_this_method": false}, "notes_on_the_results": {"notes": ["With 2% less and more volume (steps of 0.02 in ln V), and the shape and atoms relaxed, in the same magnetic order, the pressure changes by +0.58 and −0.53 GPa, which is a bulk modulus of 27.8 GPa. Each 1% of volume changes a by 0.29%, b by 0.22% and c by 0.50%.", "The integral of the spin density's size, which is 0.16 μB per atom, changes by +0.05% when squeezed and by −0.40% when stretched, so d ln m/d ln V is −0.11. The net moment changes by +0.002 and −0.004 μB per formula unit.", "The remaining notes are on the crystal's structure and ground state.", "The magnetic order is undecided, since no order with opposed spins was tried. DFT often gives a metal weak moments that the real one lacks, so this one's may not be real."]}, "run_times": {"this_property": ["r²SCAN relaxation in a fixed cell, 8 runs (4 atoms, 1,600 k-points, spin-polarised): from 17 s (1 step) to 3.6 min (3 steps) on 16 vCPUs, summing to 9.1 min."]}}